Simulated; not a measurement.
{"formula": "Zr4AuC2S", "space_group": "P-6m2", "property": "relaxed structure and formation energy", "method": {"name": "r²SCAN", "program": "dft", "known_error": "On alloys and other crystals with few anions or none in our tests, it missed measured formation enthalpies by 0.05 eV per atom and volumes by 1.5% on average. Its competing phases and elements may have used any of our builds. Put on one zero, their energies agreed within 0.13 meV per atom in nine of ten, but about one magnetic run in fifty ended in another state."}, "notes": ["A learned potential took the relaxation's first steps, and DFT finished it. No distortion of lower symmetry was looked for, except any that an order of spins or orbitals brings, so the crystal may be unstable against one.", "The values with spin–orbit coupling rest on a further run, with no atom moved and the spins started along c. All the others leave it out.", "The hull is built from a list of measured and predicted phases of these elements, in the same method. Most of those were relaxed by a learned potential and then loosely by DFT, which in a few left the potential's cell as it was.", "In our tests the cohesive energies of 22 transition metals missed by 0.4 eV per atom on average, and a compound carries its elements' errors in proportion.", "The states at the Fermi level are averaged over about 0.1 eV.", "A label such as Zr1 counts that element's sites, in the structure's order.", "Our list of phases has no other structure of this formula, so none was compared."], "caution": "Some of these results are doubtful; see the notes after them.", "structure": {"cell": {"a": 3.388, "c": 13.114}, "sites": [["Zr", "2g", 0, 0, 0.3609], ["Zr", "2h", "1/3", "2/3", 0.1697], ["Au", "1a", 0, 0, 0], ["C", "2i", "2/3", "1/3", 0.2652], ["S", "1d", "1/3", "2/3", 0.5]], "relaxed_in": "r²SCAN", "before_relaxation": {"source": "a calculated one from the Open Quantum Materials Database", "space_group": "P-6m2", "cell": {"a": 3.385, "c": 13.252}, "sites": [["Zr", "2g", 0, 0, 0.3619], ["Zr", "2h", "1/3", "2/3", 0.171], ["Au", "1a", 0, 0, 0], ["C", "2i", "2/3", "1/3", 0.2655], ["S", "1d", "1/3", "2/3", 0.5]]}}, "values": {"formation_energy_eV_per_atom": -1.153, "energy_above_hull_meV_per_atom": 40, "cohesive_energy_eV_per_atom": 6.7, "band_gap_eV": 0.0, "states_at_fermi_level_per_eV_per_atom": 0.46, "unenhanced_sommerfeld_coefficient_mJ_per_K2_per_mol_of_atoms": 1.09, "density_g_per_cm3": 7.87, "volume_Å3_per_atom": 16.3, "magnetic_order": "ferromagnetic", "kind_of_order_is_decided_in_this_method": false, "net_moment_μB_per_formula_unit": 0.83, "formation_energy_with_spin_orbit_eV_per_atom": -1.159, "band_gap_with_spin_orbit_eV": 0.0, "states_at_fermi_level_with_spin_orbit_per_eV_per_atom": 0.58, "dimensions_of_bonding": 3, "is_polar": false, "nearest_neighbours_Å": {"Zr–C": 2.32, "Zr–S": 2.67, "Zr–Au": 2.96}, "neighbours": {"Zr1": "3 C at 2.32 Å, 3 S at 2.67 Å and 10 Zr (3 at 3.18, 6 at 3.39 and 1 at 3.65 Å) [ZrC₃S₃ octahedron, angles 79 to 94°]", "Zr2": "3 C at 2.32 Å, 3 Au at 2.96 Å and 9 Zr (3 at 3.18 and 6 at 3.39 Å)", "Au": "6 Zr at 2.96 Å and 6 Au at 3.39 Å [anticuboctahedron]", "C": "6 Zr at 2.32 Å", "S": "6 Zr at 2.67 Å"}, "lowest_mixture_of_other_formulas": [{"formula": "Zr2AuC", "space_group": "Cmcm", "share_of_atoms": 0.5, "formation_energy_eV_per_atom": -0.834, "structure_is_from": "OQMD"}, {"formula": "Zr2CS", "space_group": "P6_3/mmc", "share_of_atoms": 0.5, "formation_energy_eV_per_atom": -1.552, "structure_is_from": "the Materials Project"}], "energy_above_that_mixture_meV_per_atom": 40}, "notes_on_the_results": {"notes": ["Through its 3 C and 3 S, Zr1 shares a face with 1 Zr, edges with 9 Zr, and corners with 9 Zr (Zr–C/S–Zr 137 to 180°). Through its 3 C, Zr2 shares edges with 3 Zr, and corners with 9 Zr (Zr–C–Zr 94 to 180°). That count leaves out Au.", "The formation energy is relative to ω-Zr (lower in r²SCAN than its usual form), fcc Au, graphite and orthorhombic S₈.", "The magnetic order is undecided, since the lowest states are too close to rank with confidence. DFT often gives a metal weak moments that the real one lacks, so this one's may not be real."]}, "run_times": {"relaxation_and_ground_state": ["The learned potential PET-MAD, first guess at the structure, which DFT may not use (8 atoms): 11 s on 4 vCPUs (Intel Xeon).", "r²SCAN single point, 9 runs (8 atoms): from 9 s (363 k-points, light settings) to 47 s (900 k-points, spin-polarised) on 4 vCPUs, summing to 2.8 min.", "r²SCAN single point, 3 runs (16 atoms, spin-polarised, light settings): from 15 s (242 k-points) to 72 s (288 k-points) on 16 vCPUs (AMD EPYC), summing to 2.1 min.", "r²SCAN relaxation, 2 runs (8 atoms, spin-polarised): 12 s (363 k-points, 5 steps) and 22 s (900 k-points, 4 steps) on 16 vCPUs (AMD EPYC).", "r²SCAN relaxation (8 atoms, 363 k-points, 4 steps): 17 s on 4 vCPUs (AMD EPYC).", "r²SCAN single point with band energies (8 atoms, 900 k-points, bands at 144 k-points, spin-polarised): 18 s on 16 vCPUs (AMD EPYC).", "r²SCAN single point with density of states (8 atoms, 243 k-points, 1,944-point k-mesh for the density of states, spin-polarised): 15 s on 16 vCPUs (AMD EPYC).", "r²SCAN+SOC single point with density of states (8 atoms, 243 k-points, 1,944-point k-mesh for the density of states): 32 s on 16 vCPUs (AMD EPYC).", "Together these used 73 vCPU-minutes."]}}